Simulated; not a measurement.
{"formula": "RbScAs2O7", "space_group": "P2_1/c", "property": "spin–orbit splittings at the band edges", "method": {"name": "r²SCAN with spin–orbit coupling", "program": "dft", "known_error": "In our tests on 11 semiconductors with no atom heavier than tellurium, r²SCAN's split-off energies were typically 5% under the measured ones (in Carrier and Wei, arXiv:cond-mat/0403409), while its gaps are usually too narrow, and its spin splittings have had only one test against measurement (Sakano et al., arXiv:1205.3005)."}, "notes": ["The bands, and so the gap, were made self-consistent with spin–orbit coupling, with no atom moved.", "The crystal has an inversion, which with time reversal keeps every level twofold, so no band's spins are split.", "Coordinates of k are in the reciprocal axes of the conventional cell.", "The remaining notes are on the crystal's structure and ground state.", "The gap in r²SCAN is typically 20 to 30% too narrow, by our tests."], "values": {"r²SCAN_gap_without_the_coupling_eV": 4.63, "r²SCAN_gap_with_the_coupling_eV": 4.63, "valence_top_at": "zone-boundary point k = (0.5, 0, 0)", "conduction_bottom_at": "Γ", "valence_spin_splitting_meV": 0, "valence_spin_splitting_coefficient_α_eV_Å": 0, "conduction_spin_splitting_meV": 0, "conduction_spin_splitting_coefficient_α_eV_Å": 0}, "structure": {"cell": {"a": 7.838, "b": 10.666, "c": 8.811, "beta": 106.53}, "sites": [["Rb", "4e", 0.1701, 0.1781, 0.0502], ["Sc", "4e", 0.2353, 0.5991, 0.2654], ["As", "4e", 0.1375, 0.5931, 0.8355], ["As", "4e", 0.4422, 0.6383, 0.6922], ["O", "4e", 0.0007, 0.0114, 0.2221], ["O", "4e", 0.086, 0.7353, 0.756], ["O", "4e", 0.1464, 0.5887, 0.0244], ["O", "4e", 0.3074, 0.6087, 0.5127], ["O", "4e", 0.3507, 0.5521, 0.8221], ["O", "4e", 0.3534, 0.0808, 0.7782], ["O", "4e", 0.4523, 0.7124, 0.2523]], "relaxed_in": "r²SCAN", "starting_structure": "a measured one from the Crystallography Open Database"}, "ground_state": {"method": "r²SCAN", "program": "dft", "energy_above_hull_meV_per_atom": 0, "magnetic_order": "none"}, "notes_on_the_results": {"notes": ["Without the coupling, neither edge is a threefold level that lies clear of the other bands, so no split-off energy is given."]}, "run_times": {"this_property": ["r²SCAN+SOC single point with band energies (44 atoms, 16 k-points, with a search for the band edges over many further k-points): 47 s on 16 vCPUs (AMD EPYC)."]}}